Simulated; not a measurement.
{"material": "amorphous SiO₂/largely crystalline HfO₂ with an oxide layer of 50% In and 50% Nd", "family": "dipole layers between amorphous silica and largely crystalline hafnia", "design": {"dopant": "Nd", "codopant": "In", "share": 50}, "added_cations_1e14_per_cm2": {"In": 3.63, "Nd": 3.63}, "method": "Learned potentials made this structure. NEP89 quenched the two films, and PET-MAD relaxed them, and then, with every mass set to 25 u, melted the middle of the stack at 5000 K, held it at 3200 K for 4.5 ps, cooled it to 1400 K in 9 ps and then to 100 K, and relaxed it. r²SCAN in our DFT code at 500 eV (PAW, Γ point, dipole correction) then relaxed it for up to 12 steps, towards 0.12 eV/Å. Atoms tagged 0 stayed where the potentials put them, and those tagged 2 moved as one body. The undoped stacks' and crystalline oxides' values were calculated beforehand in our DFT code, with the same PAW files. A threshold shift is the vacuum step of a blank, which is the same stack with a layer of HfO₂, less this stack's. The learned potential is poor for open 4f shells, so it melted La in place of Nd, and only the DFT relaxation tells the two apart. There Nd is trivalent, with its 4f electrons held in the core, so their levels are left out of the gap.", "check_against_measurements": "This method missed its check: for six elements, differences between mean shifts were 0.32 V off, where 0.25 was allowed and predicting no change gives 0.44. That supports a large change's direction, and not its size. The other quantities are unchecked. No measured shift was compared for In. No measured shift was compared for Nd.", "limits": "There is no silicon channel, gate metal or fixed charge, and the layer was put at the interface by hand. The potentials have no explicit long-range electrostatics. PET-MAD's energies favour large dipoles more than r²SCAN's do, so it probably exaggerates differences between layers. The slab's free faces can set its gap. The melt's height is fixed by an assumed volume for each oxide, which the added thickness mostly repeats.", "note": "This is one small glass. Its step scatters from glass to glass by 0.6 to 1.2 V, depending on the layer, so only the mean of many is a prediction. A state's shares are as our DFT code divides it among the atoms, and another division would give other shares.", "caution": "Some of these results are doubtful; see the notes after them.", "zero_of_the_shifts": "The blank only adds HfO₂ to HfO₂, which should shift nothing, yet its vacuum step lies 0.26 ± 0.05 V from that of the stack with no layer, for an unknown cause. So the zero of these shifts is unsure by about that much, and those from the blank were mostly more negative than the measured ones.", "threshold_shift_of_all_cells_V": {"mean": -0.443, "standard_error": 0.072, "cells": 127, "mean_from_the_stack_with_no_layer": -0.181}, "r2SCAN": {"vacuum_step_hafnia_less_silica_eV": -0.517, "slab_gap_eV": 2.713, "highest_filled_state_shares": {"O": 0.95, "Si": 0.0, "Hf": 0.05, "Nd": 0.0, "In": 0.0}, "lowest_empty_state_shares": {"O": 0.52, "Si": 0.04, "Hf": 0.01, "Nd": 0.03, "In": 0.4}, "threshold_shift_V": -0.898, "largest_force_left_eV_per_angstrom": 0.097, "dopants": {"In": {"effective_coordination_number": 5.19, "oxygen_bond_angstrom": 2.145, "share_of_its_oxygens_on_Si": 0.18, "share_of_its_oxygens_on_Hf": 0.76}, "Nd": {"effective_coordination_number": 4.91, "oxygen_bond_angstrom": 2.377, "share_of_its_oxygens_on_Si": 0.22, "share_of_its_oxygens_on_Hf": 0.78}}, "Si_O_Si_bridges": 45, "oxygens_on_one_Si": 6, "O_O_bonds": 0}, "structure_from_the_learned_potentials": {"cell_angstrom": [10.5, 10.5, 29.0], "elements": "O O O O O Si Si O Si Si Si O Si Si O O O Si O Si Si O O Si Si Si O O O O O Si O O O O O O O O Si O O O Si O O O O O O O O Si O O O Si Si O Si Si Si O Si O Si O O O O O Hf O O O Hf O Hf O O O O O O O Hf O O O Hf Hf O O O O Hf O O O O O O Hf Hf O Hf O Hf O O Hf O O Hf Hf O O Hf O Hf O Hf O Hf O Hf O O Hf O Hf O O Hf O O O O O O O Hf Hf O Nd O O Nd In O O In O O Nd Nd O In O O O In O", "tags": "10101100000011110010110100110001001100111010000101011100101101001011011021122222121211221221222121211111111222211122211221121112221212122121121111111111111111111111", "positions_angstrom": [[9.806, 7.64, 10.484], [6.463, 9.793, 5.168], [8.435, 6.166, 12.129], [7.145, 3.904, 5.549], [1.148, 3.391, 12.186], [9.35, 0.847, 8.944], [5.062, 9.721, 6.006], [4.737, 3.018, 6.092], [2.286, 0.317, 6.086], [1.471, 7.931, 7.355], [6.609, 5.971, 8.442], [3.157, 4.156, 7.822], [1.786, 4.902, 12.019], [9.713, 6.159, 11.139], [1.303, 8.17, 8.945], [9.346, 2.27, 13.196], [5.326, 6.929, 8.067], [5.747, 4.28, 6.284], [3.852, 4.209, 18.261], [3.699, 2.698, 7.282], [0.388, 8.789, 10.116], [4.761, 1.802, 11.093], [3.79, 0.089, 5.45], [0.374, 2.853, 13.516], [8.681, 3.822, 6.117], [6.807, 9.943, 8.436], [10.06, 10.131, 9.751], [4.056, 8.482, 10.987], [4.597, 8.189, 5.897], [6.177, 4.528, 7.835], [0.676, 4.201, 8.461], [3.71, 1.65, 9.847], [8.748, 3.639, 7.737], [8.982, 10.395, 5.229], [0.54, 5.96, 12.009], [6.787, 5.786, 10.024], [1.889, 9.407, 6.798], [8.011, 6.479, 7.721], [9.674, 2.271, 9.678], [7.709, 0.686, 8.979], [2.157, 4.07, 9.146], [4.516, 2.015, 8.501], [1.162, 1.672, 14.32], [9.978, 0.842, 7.446], [9.97, 1.032, 5.83], [5.452, 10.163, 7.546], [8.366, 7.775, 5.406], [2.405, 2.6, 9.81], [2.732, 6.909, 7.103], [1.445, 9.138, 11.334], [0.962, 0.732, 5.222], [3.51, 0.035, 12.554], [3.116, 0.144, 9.938], [2.97, 9.665, 11.227], [9.45, 2.54, 5.47], [2.49, 1.681, 6.96], [6.155, 7.344, 11.932], [7.912, 9.303, 5.747], [5.677, 8.65, 11.096], [6.426, 8.944, 9.678], [9.066, 6.73, 6.461], [6.898, 5.92, 11.639], [4.341, 6.862, 6.758], [4.889, 5.607, 5.852], [4.998, 0.747, 12.318], [9.337, 5.275, 5.779], [9.723, 3.761, 9.018], [5.735, 1.563, 13.508], [0.046, 7.358, 6.791], [2.376, 5.023, 10.462], [9.415, 4.909, 10.124], [7.828, 9.237, 7.381], [9.505, 9.483, 22.292], [1.178, 4.271, 18.11], [6.31, 4.222, 17.909], [0.118, 0.734, 22.012], [6.837, 7.733, 23.382], [5.685, 2.483, 23.822], [4.246, 2.481, 22.302], [2.877, 9.475, 23.764], [9.207, 9.477, 20.1], [0.433, 5.984, 23.828], [3.891, 7.751, 18.16], [5.686, 5.987, 23.822], [9.135, 4.332, 18.087], [6.647, 2.436, 19.842], [6.838, 4.234, 23.388], [2.876, 5.978, 23.776], [1.446, 5.979, 20.004], [0.119, 4.232, 22.015], [9.503, 2.484, 22.294], [2.566, 7.753, 19.71], [2.84, 0.732, 21.817], [5.366, 4.231, 22.006], [2.877, 2.474, 23.781], [6.432, 7.817, 17.769], [9.504, 5.984, 22.29], [3.959, 2.481, 20.181], [0.434, 2.481, 23.832], [10.201, 9.273, 16.309], [0.198, 4.183, 14.482], [3.975, 9.491, 20.078], [6.399, 4.585, 12.413], [5.149, 2.519, 18.481], [0.004, 6.016, 18.54], [1.239, 0.74, 17.916], [2.532, 0.726, 19.746], [5.367, 7.73, 21.996], [4.248, 5.98, 22.301], [2.843, 7.719, 21.816], [8.124, 2.487, 23.76], [7.749, 7.749, 19.688], [1.159, 7.7, 18.188], [3.957, 6.004, 20.1], [1.586, 7.729, 23.401], [1.584, 4.228, 23.408], [8.093, 4.233, 21.803], [9.086, 7.717, 18.173], [5.062, 6.008, 18.318], [8.093, 0.738, 21.802], [6.834, 0.734, 23.385], [9.215, 6.062, 20.154], [7.806, 0.738, 19.626], [8.125, 9.484, 23.752], [10.444, 2.486, 18.47], [1.436, 2.451, 19.901], [10.467, 9.441, 18.367], [2.841, 4.221, 21.824], [0.435, 9.481, 23.829], [4.25, 9.48, 22.294], [4.612, 9.952, 16.202], [1.586, 0.729, 23.403], [1.424, 9.525, 19.879], [0.121, 7.734, 22.007], [2.53, 4.232, 19.739], [5.686, 9.483, 23.815], [8.125, 5.987, 23.754], [10.408, 5.995, 16.369], [8.095, 7.731, 21.8], [6.649, 9.5, 19.734], [6.593, 6.085, 19.711], [5.364, 0.733, 22.0], [9.272, 4.389, 15.998], [5.142, 9.464, 18.251], [4.473, 5.693, 16.174], [9.525, 0.7, 15.404], [7.456, 2.822, 15.276], [7.585, 9.967, 15.253], [2.851, 0.873, 16.059], [5.939, 4.287, 15.821], [2.666, 5.247, 13.324], [6.391, 0.786, 17.905], [6.144, 0.87, 15.682], [5.98, 10.008, 11.949], [9.178, 0.696, 18.128], [8.177, 7.837, 16.024], [2.206, 5.379, 15.54], [4.733, 2.446, 16.212], [7.388, 2.988, 13.181], [7.674, 5.519, 15.475], [9.225, 2.425, 20.103], [3.837, 0.822, 18.226], [7.735, 4.274, 19.7], [10.102, 2.597, 16.476]]}, "structure_after_r2SCAN": {"cell_angstrom": [10.5, 10.5, 29.0], "elements": "O O O O O Si Si O Si Si Si O Si Si O O O Si O Si Si O O Si Si Si O O O O O Si O O O O O O O O Si O O O Si O O O O O O O O Si O O O Si Si O Si Si Si O Si O Si O O O O O Hf O O O Hf O Hf O O O O O O O Hf O O O Hf Hf O O O O Hf O O O O O O Hf Hf O Hf O Hf O O Hf O O Hf Hf O O Hf O Hf O Hf O Hf O Hf O O Hf O Hf O O Hf O O O O O O O Hf Hf O Nd O O Nd In O O In O O Nd Nd O In O O O In O", "tags": "10101100000011110010110100110001001100111010000101011100101101001011011021122222121211221221222121211111111222211122211221121112221212122121121111111111111111111111", "positions_angstrom": [[9.644, 7.693, 10.411], [6.463, 9.793, 5.168], [8.373, 6.118, 12.09], [7.145, 3.904, 5.549], [0.851, 3.536, 12.012], [9.337, 0.87, 8.94], [5.062, 9.721, 6.006], [4.737, 3.018, 6.092], [2.286, 0.317, 6.086], [1.471, 7.931, 7.355], [6.609, 5.971, 8.442], [3.157, 4.156, 7.822], [1.672, 4.964, 11.956], [9.626, 6.202, 11.066], [1.251, 8.152, 8.937], [8.987, 2.476, 12.986], [5.326, 6.929, 8.067], [5.747, 4.28, 6.284], [3.238, 4.706, 17.854], [3.699, 2.698, 7.282], [0.306, 8.777, 10.086], [4.637, 1.82, 11.014], [3.79, 0.089, 5.45], [-0.016, 3.122, 13.332], [8.681, 3.822, 6.117], [6.807, 9.943, 8.436], [10.04, 10.152, 9.732], [4.017, 8.518, 10.947], [4.597, 8.189, 5.897], [6.177, 4.528, 7.835], [0.676, 4.201, 8.461], [3.616, 1.62, 9.778], [8.748, 3.639, 7.737], [8.982, 10.395, 5.229], [0.524, 6.123, 11.83], [6.754, 5.875, 10.02], [1.889, 9.407, 6.798], [8.011, 6.479, 7.721], [9.664, 2.284, 9.674], [7.698, 0.706, 8.954], [2.15, 4.076, 9.139], [4.516, 2.015, 8.501], [0.728, 1.952, 14.185], [9.978, 0.842, 7.446], [9.97, 1.032, 5.83], [5.452, 10.163, 7.546], [8.366, 7.775, 5.406], [2.33, 2.579, 9.75], [2.732, 6.909, 7.103], [1.366, 9.101, 11.304], [0.962, 0.732, 5.222], [3.348, 0.069, 12.463], [3.017, 0.116, 9.847], [2.875, 9.654, 11.156], [9.45, 2.54, 5.47], [2.49, 1.681, 6.96], [6.181, 7.502, 11.942], [7.912, 9.303, 5.747], [5.626, 8.751, 11.092], [6.412, 8.994, 9.691], [9.066, 6.73, 6.461], [6.809, 6.042, 11.631], [4.341, 6.862, 6.758], [4.889, 5.607, 5.852], [4.815, 0.804, 12.262], [9.337, 5.275, 5.779], [9.722, 3.77, 9.016], [5.428, 1.762, 13.39], [0.046, 7.358, 6.791], [2.391, 5.019, 10.445], [9.351, 4.951, 10.053], [7.828, 9.237, 7.381], [8.866, 9.979, 21.936], [0.634, 4.752, 17.705], [5.73, 4.714, 17.552], [-0.521, 1.229, 21.657], [6.198, 8.228, 23.027], [5.047, 2.979, 23.466], [3.607, 2.977, 21.947], [2.238, 9.97, 23.409], [8.596, 9.965, 19.749], [-0.206, 6.479, 23.472], [3.326, 8.233, 17.834], [5.047, 6.482, 23.466], [8.575, 4.81, 17.725], [6.042, 2.928, 19.504], [6.199, 4.729, 23.032], [2.237, 6.474, 23.42], [0.83, 6.436, 19.656], [-0.52, 4.727, 21.66], [8.864, 2.979, 21.939], [1.978, 8.221, 19.368], [2.201, 1.227, 21.461], [4.727, 4.727, 21.65], [2.238, 2.969, 23.425], [5.889, 8.296, 17.444], [8.865, 6.479, 21.935], [3.345, 3.004, 19.816], [-0.205, 2.976, 23.476], [9.678, 9.65, 16.014], [-0.23, 4.514, 14.18], [3.357, 9.971, 19.741], [6.105, 4.806, 12.375], [4.566, 3.025, 18.14], [-0.584, 6.499, 18.191], [0.684, 1.198, 17.54], [1.935, 1.206, 19.396], [4.728, 8.225, 21.641], [3.61, 6.475, 21.946], [2.204, 8.215, 21.461], [7.486, 2.983, 23.404], [7.147, 8.229, 19.344], [0.598, 8.17, 17.86], [3.343, 6.47, 19.738], [0.947, 8.224, 23.046], [0.945, 4.724, 23.052], [7.455, 4.729, 21.447], [8.53, 8.178, 17.859], [4.5, 6.501, 17.964], [7.454, 1.233, 21.447], [6.195, 1.23, 23.03], [8.602, 6.536, 19.795], [7.219, 1.222, 19.281], [7.486, 9.98, 23.397], [9.856, 2.954, 18.113], [0.831, 2.936, 19.53], [9.898, 9.898, 18.053], [2.202, 4.717, 21.468], [-0.204, 9.977, 23.473], [3.612, 9.975, 21.938], [4.124, 10.372, 15.912], [0.947, 1.225, 23.048], [0.827, 10.01, 19.548], [-0.517, 8.23, 21.652], [1.943, 4.715, 19.379], [5.047, 9.979, 23.46], [7.487, 6.483, 23.399], [9.903, 6.446, 16.014], [7.457, 8.227, 21.445], [6.047, 9.985, 19.413], [5.991, 6.567, 19.379], [4.725, 1.229, 21.645], [8.754, 4.849, 15.636], [4.562, 9.922, 17.947], [3.977, 6.206, 15.865], [9.069, 1.09, 15.208], [7.001, 3.298, 15.059], [7.126, 10.42, 14.992], [2.386, 1.306, 15.787], [5.427, 4.784, 15.431], [2.474, 5.211, 13.316], [5.837, 1.277, 17.617], [5.684, 1.293, 15.496], [5.867, 10.118, 11.939], [8.615, 1.155, 17.763], [7.654, 8.299, 15.75], [1.741, 5.604, 15.466], [4.193, 2.909, 15.886], [7.041, 3.13, 12.988], [7.161, 6.029, 15.156], [8.61, 2.909, 19.73], [3.296, 1.296, 17.921], [7.147, 4.76, 19.338], [9.553, 3.063, 16.141]]}, "notes_on_the_results": {"known_limit": "Where our DFT code holds a lanthanide's 4f shell in the core, it uses pslibrary's PAW files with an added f projector. That projector was set by agreement with VASP, so a repeat in VASP isn't wholly independent. "}, "run_times": ["melt and quench of 2 cells with the learned potential PET-MAD, 64 runs (164 atoms): 2,757 to 4,960 s each on 4 vCPUs (AMD EPYC, Intel Xeon).", "r²SCAN relaxation in our DFT code, 127 runs (164 atoms): 118 to 1,465 s each on 16 vCPUs (AMD EPYC, Intel Xeon).", "HSE06 single point in our DFT code, 4 runs (164 atoms): 840 to 1,235 s each on 16 vCPUs (Intel Xeon)."]}